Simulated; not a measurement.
{"formula": "C4H8Cl2NpO3", "space_group": "C2/c", "property": "altermagnetism and spin splitting", "method": {"name": "r²SCAN+rVV10", "program": "dft", "known_error": "Its classing of a given order agreed with a second analysis for all 137 antiferromagnets in our tests, so it is as sure as the calculated order and structure."}, "notes": ["These values belong to the calculated collinear order, which may well not be the real one, and another order would have others.", "The values leave out spin–orbit coupling.", "The remaining notes are on the crystal's structure and ground state.", "A partly filled 5f shell has several states in r²SCAN, and a calculation can end in one that is up to 0.1 eV per atom above the lowest, with another gap and another ranking of the magnetic orders.", "The moments on neptunium are the spins alone, without the orbital moment, which opposes the spin and is usually as large or larger. The real moments on neptunium, and their order, may be quite different, or they may vanish.", "r²SCAN puts the filled 5f levels of neptunium too high and the empty ones too low, so the real gap may be much wider than r²SCAN's.", "With spin–orbit coupling a gap in r²SCAN+rVV10 is usually too narrow, so it needn't be nearer the real one than the gap without.", "r²SCAN+rVV10 can choose the wrong magnetic order, or give one to a crystal that really has none."], "caution": "The crystal's structure or ground state is in some doubt; see the notes after the results.", "structure": {"cell": {"a": 10.532, "b": 9.938, "c": 8.681, "beta": 110.82}, "sites": [["Np", "4e", 0, 0.0586, 0.25], ["H", "8f", 0.0752, 0.4676, 0.9368], ["H", "8f", 0.1358, 0.4033, 0.786], ["H", "8f", 0.1582, 0.3712, 0.1881], ["H", "8f", 0.1972, 0.3375, 0.4016], ["C", "8f", 0.0731, 0.4812, 0.8112], ["C", "8f", 0.1217, 0.379, 0.2909], ["O", "4e", 0, 0.2946, 0.25], ["O", "8f", 0.1772, 0.0614, 0.3275], ["Cl", "8f", 0, 0.158, 0.5549]], "relaxed_in": "r²SCAN+rVV10", "starting_structure": "a measured one from the Crystallography Open Database"}, "values": {"is_altermagnet": false, "largest_spin_moment_within_a_sphere_μB": 0.79}, "ground_state": {"method": "r²SCAN+rVV10", "program": "dft", "energy_above_hull_meV_per_atom": 171, "magnetic_order": "antiferromagnetic", "kind_of_order_is_decided_in_this_method": false}, "notes_on_the_results": {"notes": ["In the calculated order, spins are opposed in all of the Np–Np pairs at 4.49 Å. The real crystal's pattern can be another.", "It isn't an altermagnet, since an inversion takes one spin's atoms to the other's, which makes the two spins' bands the same at every k-point. None of the orders that were searched is one.", "The remaining notes are on the crystal's structure and ground state.", "Its volume ends 6% smaller than in the measured structure from which it began. The calculation leaves out thermal and zero-point expansion.", "The magnetic order is undecided, since the lowest states are too close to rank with confidence.", "The gap depends on the order: in r²SCAN+rVV10 and on the same k-points, another state, with a net moment of 1.0 μB per formula unit, has a gap that is 0.15 eV narrower."]}}